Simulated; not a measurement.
{"formula": "Ag3Mn3VSe8", "space_group": "R-3m", "property": "a calculation that gave no result", "of": {"calculation": "small strains"}, "method": {"name": "small strains, for the crystal as relaxed in r²SCAN", "program": "The DFT code for the ground state"}, "notes": ["The remaining notes are on the crystal's structure and ground state.", "Without a U, r²SCAN can turn an insulating sulfide or selenide with moments into a metal, as r²SCAN did GaV₄S₈ in our tests, though most such metals had no gap in HSE06 either.", "r²SCAN can give a metal moments that are too large, or that the real one lacks, and can choose the wrong order."], "caution": "The crystal's structure or ground state is in some doubt; see the notes after the results.", "structure": {"cell": {"a": 7.414, "c": 19.765}, "sites": [["Ag", "9d", 0.5, 0, 0.5], ["Mn", "9e", 0.5, 0, 0], ["V", "3a", 0, 0, 0], ["Se", "6c", 0, 0, 0.2586], ["Se", "18h", 0.1647, 0.8353, 0.0727]], "relaxed_in": "r²SCAN", "starting_structure": "a calculated one from the Alexandria database"}, "ground_state": {"method": "r²SCAN", "program": "dft", "energy_above_hull_meV_per_atom": 23, "magnetic_order": "ferromagnetic"}, "notes_on_the_results": {"notes": ["A strained cell's electrons did not reach self-consistency.", "The remaining notes are on the crystal's structure and ground state.", "The V ions lie on a symmetry axis and, by a rough count from the net moment, may have their d level partly filled, and no run started from a Jahn–Teller distortion that alternates from ion to ion. So r²SCAN could have missed a gap that needs such a distortion, or an order of the orbitals or charges."]}, "run_times": {"this_calculation": ["r²SCAN relaxation in a fixed cell for the elastic constants, 4 runs (15 atoms, 9×9×9 k-mesh, spin-polarised): from 1.8 min (5 steps) to 2.6 min (8 steps) on 16 vCPUs (AMD EPYC), summing to 8.8 min.", "r²SCAN relaxation in a fixed cell for the elastic constants, 4 runs (15 atoms, 9×9×9 k-mesh, spin-polarised): from 6.0 min (4 steps) to 16 min (5 steps) on 16 vCPUs (AMD EPYC), summing to 48 min.", "r²SCAN relaxation in a fixed cell for the elastic constants, with its SCF unconverged, 4 runs (15 atoms, 9×9×9 k-mesh, spin-polarised, 2 steps): 16 to 32 min each on 16 vCPUs (AMD EPYC), summing to 97 min.", "Together these used 41 vCPU-hours."]}}